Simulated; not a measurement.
{"formula": "Eu2LuS3", "space_group": "P-3m1", "property": "magnetic ground state among collinear orders", "method": {"name": "r²SCAN", "program": "dft", "known_error": "On compounds whose moments are Eu's in our tests, it told rightly whether a magnet has a net moment or is an antiferromagnet in 40 of 65, gave a net moment to 25 of the 51 antiferromagnets, and gave moments to all 6 that have no magnetic order. Its competing phases and elements may have used any of our builds. Put on one zero, their energies agreed within 0.13 meV per atom in nine of ten, but about one magnetic run in fifty ended in another state."}, "notes": ["The moments are spins alone, and a site's is that within a sphere whose radius is about 0.4 of its atom's shortest bond.", "A label such as S1 counts that element's sites, in the structure's order.", "r²SCAN puts Eu's filled 4f levels too high, which narrows the gap of a compound of divalent Eu or closes it, and its volume can be 5% too small.", "r²SCAN can choose the wrong magnetic order in a metal."], "caution": "Some of these results are doubtful; see the notes after them.", "structure": {"cell": {"a": 3.991, "c": 9.945}, "sites": [["Eu", "2d", "1/3", "2/3", 0.3278], ["Lu", "1a", 0, 0, 0], ["S", "1b", 0, 0, 0.5], ["S", "2d", "1/3", "2/3", 0.8525]], "relaxed_in": "r²SCAN", "starting_structure": "a calculated one from the Open Quantum Materials Database"}, "values": {"magnetic_order": "antiferromagnetic", "kind_of_order_is_decided_in_this_method": false, "net_moment_μB_per_formula_unit": 0.0, "site_moments_μB": {"Eu": [6.78, -6.78], "S1": [0.06, -0.06]}, "list_of_orders": [{"order": "parallel spins", "energy_meV_per_magnetic_atom": 0}, {"order": "the ground state's order (spins opposed in none of the Eu–Eu pairs at 3.99 Å, none at 4.13 Å, none at 5.74 Å and 1/3 at 6.91 Å)", "energy_meV_per_magnetic_atom": 0.6}, {"order": "spins opposed in none of the Eu–Eu pairs at 3.99 Å, all at 4.13 Å, all at 5.74 Å and 1/3 at 6.91 Å", "energy_meV_per_magnetic_atom": 3.4}, {"order": "spins opposed in 1/3 of the Eu–Eu pairs at 3.99 Å, 1/6 at 4.13 Å, half at 5.74 Å and 5/9 at 6.91 Å", "energy_meV_per_magnetic_atom": 6.7}]}, "ground_state": {"method": "r²SCAN", "program": "dft", "energy_above_hull_meV_per_atom": 6}, "notes_on_the_results": {"notes": ["By their coarse meshes of k-points, the list's energies can be several meV off.", "The magnetic order is undecided, since the lowest states are too close to rank with confidence. One of them has a net moment of 14.0 μB per formula unit, and the values are for another. Spins are parallel out to 5.74 Å, and opposed in 1/3 of the Eu–Eu pairs at 6.91 Å and in none at 6.99 Å. The spins form (001) layers 3.4 to 6.5 Å apart, two up and two down. The pairs that S bridges at over 140° are Eu–S–Eu at 5.74 Å (180°), all parallel.", "This is the lowest state found from nine collinear starts. The list's distances and energies, per Eu, are from rougher runs with fewer k-points, on the structure relaxed from parallel spins. With the full k-points, and relaxed only where that promised a gain, this state lies 0.7 meV per Eu below parallel spins. Relaxing this order promised next to no gain, so its structure is the one to which the parallel start relaxed. The list leaves out further states, from +12.8 up."]}}